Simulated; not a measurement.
{"property": "capture of carriers at a defect's level", "host": "wurtzite GaN", "formula": "GaN", "space_group": "P6_3mc", "defect": "an interstitial N next to an interstitial N", "symbol": "N_i–N_i", "level": "(+1/0)", "method": "Every value is calculated by DFT, and not measured, in our plane-wave PAW DFT code. Each is under its method's name: the screened hybrid HSE06; DD-r²SCAN, which is r²SCAN with a share of 1/ε∞ = 0.184 of unscreened exact exchange; the middle-range hybrid HISS; or plain r²SCAN, whose gap is too narrow. The cell has 156 sites, on r²SCAN's lattice, with one mean-value k-point and smooth cutoffs centred on 480 eV (HSE06 and HISS) and 510 eV (DD-r²SCAN and r²SCAN). Each charge's start came from a search of many sites, shapes and spins in r²SCAN and HSE06, on an earlier build. HSE06 relaxed those starts. To find two states that a downhill path joins, one charge's structure is then given the other charge and relaxed. Each method relaxed both states at those spins, and followed each along the line through the minima, with closed shells kept unpolarised. Lower electronic states were searched for at both minima's structures, and not at the other points. The points take a looser SCF tolerance than the default, which moved a test's energy by under 0.2 meV. Where the carrier leaves its orbital on the defect, the difference of the two curves is extended as a straight line. Levels have Kumagai and Oba's correction (Phys. Rev. B 89, 195205), and count from that method's own band edges. The ions beyond the cell are added, as a second vibration that a point charge displaces, to the relaxation energies, Huang–Rhys factors, light, barriers and cross-sections. Cross-sections follow Alkauskas, Yan and Van de Walle (Phys. Rev. B 90, 075202), on each method's anharmonic curves. All take HSE06's electron–phonon coupling with the bands within 26 meV of the edge, uncorrected for the cell's charge, and a point charge's Sommerfeld factor at HSE06's harmonic mean mass. That analysis is by our own code. There is no spin–orbit coupling, dispersion term, vibrational entropy or narrowing of the gap by vibrations.", "lab_check": {"result": "This kind missed most of the marks that were set before it was compared with measurements. Only its levels passed. The figures are HSE06's, mostly for Si, Ge and GaN, and no gate oxide or silicon nitride was checked.", "levels": "Passed in HSE06 and DD-r²SCAN, and missed in the other two. 55 of 57 were found, and missed by 0.13 eV on average (10% of the gap), and by up to 0.67. DD-r²SCAN's missed by 0.13, HISS's by 0.18 and r²SCAN's by 0.28. Differences within a host missed by 0.14 eV, which is 90% of their mean size, though those over 0.2 eV had the right sign in 93% of pairs. The only three in oxides (Ga₂O₃ and ZnO) were all about 0.4 eV too shallow (34 to 71% of their depth). HSE06's gaps of GaN and AlN are 8% too narrow, and the other hybrids' 5 to 16% too wide. Oxides' gaps may be further off.", "relaxation_energies": "Missed. 20 were too large by 0.17 eV on average (53% of the measured mean), as an offset and not a factor, and the other hybrids' were larger still. In GaN about 0.07 eV of that comes from how the measured ones are defined. Changes within a host were good to 28%, and those over 0.1 eV had the right sign in 96% of pairs. Ten phonon energies were 37% too low, largely as they leave out the ions beyond the cell.", "light": "Missed. All 16 energies were too low, by 0.45 eV on average (17%; DD-r²SCAN's missed by 12% and HISS's by 11%) and by up to 1.3 in ZnO, though changes over 0.2 eV within a host all had the right sign. Ten widths in GaN were within 11% on average, but their order was unreliable.", "cross_sections": "Missed badly. 30 of 44 got a value. The 16 that release under three times their relaxation energy were off by a median factor of 10, and by up to 10⁵. The other 14 were off by a median factor of about 6,000, and by up to 10¹⁰ or more, nearly all too low, as were all 7 at attractive centres.", "barriers": "Missed. The cross-sections' own had a value for only 11, which missed by 0.02 eV on average, or as much as their size. Of the 16 classical barriers on the curves, 8 were under 0.1 eV, and the rest were 0.12 to 2.3 eV. So a high barrier or a small cross-section here doesn't show that the real capture is slow."}, "known_error": "A random sample, of 69 levels of 25 defects, was repeated in HSE06 in a cell about twice as large, at one k-point. In gaps over 2 eV the levels moved by 0.3% of the gap on average, the relaxation energies by 1.5% of their mean and the barriers by 5% of theirs. In narrower gaps those were 1.3%, 7% and 27%, the last mostly in a few cases. Cross-sections typically moved under twofold, but at worst by over 10⁵ (in Ge). By the later, fuller set of those repeats, about one in nine distances between the minima, and one in seven Huang–Rhys factors, moved by 10% or more. Searching 26 crossings in all coordinates changed their barriers by about 20% of their mean, and lowered 5 by over 0.1 eV. In a small cell, VASP's HSE06 repeated 172 sums of the two relaxation energies to 0.3% of their mean in the wider gaps, and to 0.5% in the narrower. In one more it ended in another electronic state, and was 55% higher. A barrier that rests on an extended curve is rough. Searching 61 defects again, with three times the random moves, found a lower state at 7 of their 183 stable charges (4%).", "definitions": "Q is the mass-weighted distance along the straight line from the higher charge's minimum (x = 0) to the lower's (x = 1). A charge's relaxation energy is its energy at the other's structure above its own minimum. Its phonon energy is from the cell's curvature along Q about that minimum, and its Huang–Rhys factor counts the phonons in its relaxation. A barrier on the curves is the least classical energy at which the two states meet, with the carrier at its band's edge. Tunnelling or a crossing off the line can make a real activation energy far lower, and a repulsive centre's field adds to it. Marcus's is (released − λ)²/4λ, for the mean relaxation energy λ, where the two are within twofold. A capture is inverted if it releases more than the final charge's relaxation energy. Light's energies are vertical ones, between the level and that band's edge. They're given where they lie in the gap and both charges keep the carrier on the defect, and don't show that it glows. A width is at half height, for a Gaussian. It takes one vibration along the line for all those in the cell, and so is narrower than they would give wherever soft and stiff ones both take part. A cross-section is for direct capture by many phonons alone, into one final structure, and is the coefficient over √(3kT/m), with the density-of-states mass. It leaves out capture through excited or hydrogen-like states, other vibrations, Auger capture and light, so a real one can be far larger. The carrier is taken to be in its band, though many oxides trap holes by themselves. A host's atom between the sites, with an empty site beside it, has sometimes just swung aside by about 1 Å, with its bonds whole. A small v is a vacancy.", "notes_with_values_in_HSE06_unless_they_name_another_method": ["Some of these results are doubtful; see the notes after them."], "band_gap_eV": {"HSE06": 3.21, "DD-r²SCAN": 3.69, "HISS": 4.06, "r²SCAN": 2.36}, "level_above_valence_band_eV": {"HSE06": 2.41, "DD-r²SCAN": 2.64, "HISS": 2.84, "r²SCAN": 1.83}, "distance_between_the_minima_u½Å": {"HSE06": 2.44, "DD-r²SCAN": 2.5, "HISS": 2.54, "r²SCAN": 2.39}, "longest_move_of_an_atom_Å": {"HSE06": 0.28, "DD-r²SCAN": 0.29, "HISS": 0.31, "r²SCAN": 0.27}, "part_of_each_relaxation_energy_from_ions_beyond_the_cell_eV": 0.14, "states": [{"charge": 1, "net_spin_μB": 1, "structure_in_HSE06": "One N lies between the sites, with 2 N at 1.34 to 1.39 Å and 1 Ga at 1.85 Å. One N lies between the sites, with 2 N at 1.34 to 1.39 Å and 1 Ga at 1.88 Å. Those two atoms are 1.34 Å apart. Of the host's other atoms, these have drawn apart: Ga–N from 1.95 to 3.00 Å and Ga–N from 1.95 to 2.91 Å.", "relaxation_energy_eV": {"HSE06": 1.05, "DD-r²SCAN": 1.09, "HISS": 1.19, "r²SCAN": 0.95}, "phonon_energy_meV": {"HSE06": 30, "DD-r²SCAN": 30, "HISS": 30, "r²SCAN": 30}, "Huang_Rhys_factor": {"HSE06": 31.0, "DD-r²SCAN": 33.0, "HISS": 36.0, "r²SCAN": 28.0}}, {"charge": 0, "net_spin_μB": 0, "structure_in_HSE06": "One N lies between the sites, with 2 N at 1.44 to 1.46 Å and 2 Ga at 1.86 to 2.14 Å. One N lies between the sites, with 2 N at 1.44 Å and 2 Ga at 1.86 to 2.26 Å. Those two atoms are 1.44 Å apart. Of the host's other atoms, these have drawn apart: Ga–N from 1.95 to 2.87 Å and Ga–N from 1.95 to 2.84 Å.", "relaxation_energy_eV": {"HSE06": 1.29, "DD-r²SCAN": 1.35, "HISS": 1.47, "r²SCAN": 1.16}, "phonon_energy_meV": {"HSE06": 48, "DD-r²SCAN": 48, "HISS": 52, "r²SCAN": 46}, "Huang_Rhys_factor": {"HSE06": 26.0, "DD-r²SCAN": 27.0, "HISS": 27.0, "r²SCAN": 24.0}}], "electron_capture": {"reaction": "N_i–N_i(+1) + e⁻ → N_i–N_i(0)", "centre": "attractive", "energy_released_eV": {"HSE06": 0.8, "DD-r²SCAN": 1.05, "HISS": 1.22, "r²SCAN": 0.53}, "barrier_on_the_curves_eV": {"HSE06": 0.04, "DD-r²SCAN": 0.02, "HISS": 0.01, "r²SCAN": 0.09}, "Marcus's_barrier_eV": {"HSE06": 0.03, "DD-r²SCAN": 0.01, "HISS": 0.0, "r²SCAN": 0.06}, "absorbed_light_that_frees_the_carrier_eV": {"HSE06": 1.85, "DD-r²SCAN": 2.14, "HISS": 2.41, "r²SCAN": 1.48}, "doubts_on_the_cross_section": "An attractive centre often captures much faster through its hydrogen-like states.", "direct_multiphonon_cross_section_at_300_K_cm²": {"HSE06": 1.2e-15, "DD-r²SCAN": 3.9e-15, "HISS": 5.5e-15, "r²SCAN": 2.2e-16}, "its_range_among_the_hybrids_in_decades": 0.7, "in_HSE06": {"coupling_eV_per_u½Å": 0.015, "coupling_taken_at": "N_i–N_i(0)", "Sommerfeld_factor_at_300_K": 7.4, "coefficient_at_300_K_cm³_per_s": 3.1e-08, "cross_section_cm²": {"150 K": 1.4e-15, "450 K": 9.9e-16}, "its_activation_energy_near_300_K_eV": -0.01}}, "hole_capture": {"reaction": "N_i–N_i(0) + h⁺ → N_i–N_i(+1)", "centre": "neutral", "energy_released_eV": {"HSE06": 2.41, "DD-r²SCAN": 2.64, "HISS": 2.84, "r²SCAN": 1.83}, "barrier_rests_on_an_extended_curve_in": "DD-r²SCAN and HISS", "Marcus's_barrier_eV": {"HSE06": 0.33, "DD-r²SCAN": 0.41, "HISS": 0.43, "r²SCAN": 0.14}, "emitted_light_eV": {"HSE06": 1.36, "DD-r²SCAN": 1.55, "HISS": 1.65, "r²SCAN": 0.88}, "its_width_at_0_K_eV": {"HSE06": 0.49, "DD-r²SCAN": 0.5, "HISS": 0.53, "r²SCAN": 0.46}, "direct_multiphonon_cross_section_at_300_K_cm²": {"HSE06": 5.9e-20, "DD-r²SCAN": 2.3e-21, "HISS": 2.2e-21, "r²SCAN": 3.9e-17}, "its_range_among_the_hybrids_in_decades": 1.4, "in_HSE06": {"coupling_eV_per_u½Å": 0.042, "coupling_taken_at": "N_i–N_i(+1)", "Sommerfeld_factor_at_300_K": 1.0, "coefficient_at_300_K_cm³_per_s": 6e-13, "cross_section_cm²": {"150 K": 2.4e-20, "450 K": 2.3e-19}, "its_activation_energy_near_300_K_eV": 0.07}}, "agreement_between_methods": {"the_level_lies": {"in the gap's upper half": "HSE06, DD-r²SCAN, HISS and r²SCAN"}, "the_lower_barrier_on_the_curves_is": {"the electron's": "HSE06, DD-r²SCAN, HISS and r²SCAN"}, "the_electron's_capture_is": {"not inverted": "HSE06, DD-r²SCAN, HISS and r²SCAN"}, "the_hole's_capture_is": {"inverted": "HSE06, DD-r²SCAN, HISS and r²SCAN"}, "range_of_λ_among_the_hybrids_as_percent_of_its_mean": 12}, "atoms_in_HSE06": {"orbital_that_takes_the_carrier": "By Löwdin's projections at x = 0.5 and one k-point, which can make like atoms differ, it has 34% on N2 (mostly p), 29% on N1 (mostly p) and 6% on N3 (mostly p), and 2% on the half of the atoms that is furthest from the defect.", "bonds_and_near_distances_that_change_most_Å_from_+1_to_0": ["Ga3–N1 2.455 → 2.138", "N1–N2 1.339 → 1.443", "Ga1–N2 2.360 → 2.263", "Ga4–N3 2.045 → 1.966", "N3–N1 1.386 → 1.460", "Ga1–Ga5 2.730 → 2.797"], "columns": "atom | place at x = 0, in Å from the defect's middle | move to x = 1, in Å | moments at x = 0 and 1, in μB | Bader charges likewise", "nearest_atoms": ["N1 | 0.14 0.12 -0.64 | 0.20 0.18 0.06 | 0.32 0.00 | -0.45 -0.64", "N2 | -0.14 -0.12 0.64 | -0.09 -0.18 -0.05 | 0.35 0.00 | -0.42 -0.60", "N4 | -1.26 0.66 0.96 | 0.00 -0.03 0.01 | 0.05 0.00 | -1.08 -1.15", "Ga1 | -1.51 0.86 -1.01 | 0.13 -0.03 0.02 | 0.02 0.00 | 1.68 1.67", "Ga2 | 1.14 -0.73 1.87 | -0.06 0.02 -0.02 | 0.02 0.00 | 1.70 1.66", "Ga3 | 2.58 0.42 -0.76 | -0.10 0.02 0.02 | 0.02 0.00 | 1.71 1.74", "Ga4 | 0.80 -0.52 -3.37 | -0.01 0.00 -0.01 | 0.01 0.00 | 1.69 1.69", "Ga5 | -4.19 0.42 -0.79 | 0.05 0.00 0.00 | 0.00 0.00 | 1.68 1.68"]}, "curves_in_HSE06": {"columns": "x | Q in u½Å | the cell's energy in eV above its own minimum, of N_i–N_i(+1) | of N_i–N_i(0). Brackets mark a point that the curve leaves out, as one charge's electrons are changing their state there or before it, and a dash one that wasn't obtained.", "points": ["-1.72 | -4.19 | 2.615 | –", "-1.37 | -3.34 | 1.466 | –", "-1.00 | -2.44 | 0.679 | (2.303)", "0.00 | 0.00 | 0.000 | 1.150", "0.25 | 0.61 | 0.044 | 0.733", "0.50 | 1.22 | 0.194 | 0.360", "0.75 | 1.83 | 0.475 | 0.097", "1.00 | 2.44 | 0.905 | 0.000", "1.31 | 3.18 | 1.640 | 0.160", "1.59 | 3.87 | 2.518 | 0.607", "1.89 | 4.60 | (3.645) | 1.401", "2.20 | 5.37 | – | 2.601"]}, "host_crystal": {"primitive_cell_Å": ["3.1839 0.0000 0.0000", "-1.5920 2.7574 0.0000", "0.0000 0.0000 5.1846"], "supercell_matrix": [[3, -1, 1], [-2, -3, 2], [1, -2, -2]], "nearest_image_Å": 12.6, "means_over_directions_in_r²SCAN": {"optical_permittivity": 5.43, "static_permittivity": 9.95, "mean_longitudinal_optical_phonon_meV": 91}, "masses_of_one_band_and_valley_in_HSE06": {"electron": {"density_of_states": 0.2, "harmonic_mean": 0.2}, "hole": {"density_of_states": 1.4, "harmonic_mean": 0.51}}}, "notes_on_the_results": {"notes_with_values_in_HSE06_unless_they_name_another_method": ["This N_i–N_i(0) lies 0.08 eV above the lowest that was found at that charge, and so is metastable. The level between the two charges' lowest states is at 2.33 eV from the valence band's edge.", "In r²SCAN the curves leave out one or more points at or between the minima, from where the energy or slope breaks from their trend, so barriers beyond that are less sure."]}, "run_times": ["HSE06 relaxation and search for lower electronic states in our DFT code, 4 runs (158 atoms): 23 to 33 s each on one H100.", "HSE06 in our DFT code: both charges' relaxations, the points of both curves, and the searches for lower electronic states (158 atoms): 154 s on one H100.", "HSE06 relaxation of the perfect supercell, and band edges in the primitive cell, in our DFT code (156 atoms): 19 s on one H200.", "HSE06 electron–phonon couplings with the band edges in our DFT code (158 atoms): 122 s on one H100.", "DD-r²SCAN in our DFT code: both charges' relaxations, the points of both curves, and the searches for lower electronic states (158 atoms): 241 s on one H100.", "DD-r²SCAN relaxation of the perfect supercell, and band edges in the primitive cell, in our DFT code (156 atoms): 17 s on one H200.", "HISS in our DFT code: both charges' relaxations, the points of both curves, and the searches for lower electronic states (158 atoms): 198 s on one H100.", "HISS relaxation of the perfect supercell, and band edges in the primitive cell, in our DFT code (156 atoms): 28 s on one H200.", "r²SCAN in our DFT code: both charges' relaxations, the points of both curves, and the searches for lower electronic states (158 atoms): 927 s on 32 vCPUs (AMD EPYC 9755).", "r²SCAN relaxation of the perfect supercell, and band edges in the primitive cell, in our DFT code (156 atoms): 12 s on one H200."]}